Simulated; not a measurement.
{"defect": "a vacancy of O", "passivant": "H", "place": "2.4 Å into the amorphous La₂O₃ from interface 1, amorphous La₂O₃ under amorphous SiO₂", "stack": "amorphous La₂O₃ on amorphous SiO₂", "series": ["the passivants of one O vacancy (at O62, a vacancy of O) in a stack of amorphous La₂O₃ on amorphous SiO₂, by the passivant", "H at the O vacancy of amorphous La₂O₃ in a stack of amorphous La₂O₃ on amorphous SiO₂, by its depth at interface 1, amorphous La₂O₃ under amorphous SiO₂"], "model": "The clean cell has 195 atoms and is 11.0 × 11.0 Å in the plane. It repeats 13 Å of amorphous La₂O₃ and 13 Å of amorphous SiO₂, with no vacuum. The periodic stack has 13 Å of amorphous La₂O₃ and 13 Å of amorphous SiO₂, with two abrupt interfaces and no hydrogen. Both glasses were melted and quenched together, with walls to keep their cations from mixing, on the learned potential NEP89, and then annealed on the learned potential PET-MAD, while a restraint kept the layers from polarising along the normal. This one was chosen from 8 that r²SCAN relaxed, by their energies, gaps, built-in fields and odd coordinations. r²SCAN aged it by keeping whichever of 280 local disturbances lowered it, and relaxed its atoms and its period at a fixed area. It is one model of many possible local structures.", "method": "Plane-wave PAW DFT in our DFT code, with waves that fade out about a cutoff of 510 eV and end at 561, the one k-point (¼, ¼, ¼) and 0.01 eV of Gaussian smearing. The meta-GGA r²SCAN and the screened hybrid HSE06 each relaxed all the atoms, at a fixed lattice. The learned potential PET-MAD, which knows no charge, relaxed 40 starts of the bare defect and 44 with the passivant, and proposed their forms. Rough neutral single points, and then the relaxed states' orbitals, suggested which charges could be stable with the Fermi level between about -0.2 and 5.0 eV on HSE06's scale below. No charge past ±4 was tried, nor past ±2 in a cell that differs from the clean one only by an O atom or an added H. r²SCAN relaxed the likeliest forms, and any that were built by rule, with the charge +2, +1, 0 or −1 when bare and +3, +2, +1, 0, −1, −2 or −3 with the passivant. In each charge that the bare defect or the passivated one held, it also relaxed any new form among the lowest two that another learned potential found from those forms and 32 or more distortions. For the bare and the passivated defect that search had two rounds, whose starts and forms are counted together, repeats included. The second had more and other distortions, and handed up to twice as many forms to r²SCAN. At the last, a form in which the passivant had left the vacancy also counted if its charge lay at either of them. Where the passivant lay over 1.2 Å above or below the vacancy, and the fitted dipole put the charge towards that, the model of the images was centred where that dipole was least, of five points from one to the other. At the last, one or more charges were also relaxed from the next charge's atoms. In the end, in the model of the images, one Gaussian and its dipole were replaced, unless that gave a lower energy, by three Gaussian charges of either sign, at the defect's centre and 4 Å above and below it, which add up to its own and are fitted to the far atoms' potential. The forms were then ranked again. HSE06 relaxed the lowest of them, and further starts. Each charge's lowest state was then solved again with a free spin and a search for lower electronic states. A charge counts only if it stays at the defect, and its periodic images are removed by this study's own solution of Komsa and Pasquarello's model for layered dielectrics. The single points are only of the charges that HSE06 holds. So small a cell can't show a shallow level. A layer's band edges are calculated apart, in the same functional on a k-mesh, and lined up by the potential at its inner atoms. They are the bulk material's, and lack a thin layer's confinement, though a monolayer's are those of the lone sheet. A crystal's have r²SCAN's shift from spin–orbit coupling, which nothing else has, and a glass's lie in the tails of its bands. No energy has vibrations or temperature.", "known_errors": "Against 10 measured activation energies of H₂'s reaction with dangling bonds and of the H's loss, with zero-point terms, HSE06 was 0.35 eV off on average (16% of their size). That missed our marks, but beat predicting no change between like cases. The others' mean misses were: HISS 0.36 eV (17%), r²SCAN 0.39 eV (18%). At the Si and Ge of a channel, its barriers counted from H₂ in the gas were on average 0.33 eV too low (21%), and its energies to free an H atom 0.48 eV too high (18%). Some of the measured barriers count from H₂ dissolved in the oxide, which could move that first error by 0.1 eV (6%) either way. Those are all in Si, SiGe, SiC or SiO₂, and no other material's, passivant's or step's energy was checked. r²SCAN's anharmonic X–H stretches were on average 2.6% from 12 measured ones, some of them on free surfaces. That failed our check, as it did no better between like cases than predicting no change. Against 10 measured levels of dangling bonds at Si and SiC under SiO₂, HSE06 was 0.58 eV off on average (28% of the gap). That failed our check, as it did no better between like cases than predicting no change. On Si its +1/0 levels were on average 0.31 eV too low (28%), and its 0/−1 levels 0.13 eV too high (12%). On SiC those of a C adatom over a second-layer C, which may not be the measured centre, were 2.01 eV too high (62%). Against 46 measured levels of main-group defects in bulk crystals, placed in the middle of such stacks' channels, HSE06 gave a value for 43, and was 0.13 eV off on average (7% of the gap). That missed our marks, but beat predicting no change between like cases. Against 24 measured levels of transition metals placed likewise, HSE06 was 0.18 eV off on average (13% of the gap). That passed our check. Against 9 measured levels in insulators, which are less surely assigned, HSE06 gave a value for 7, and was 0.54 eV off on average (8% of the insulator's calculated gap), mostly too low. That missed our marks, but beat predicting no change between like cases. Against 36 measured valence offsets at insulators, HSE06 was 0.73 eV off on average (36% of their size), mostly too low. That missed our marks, but beat predicting no change between like cases. HSE06's isotropic hyperfine couplings were a median of 22% from 9 measured ones. That missed our marks, but beat predicting no change between like cases. A 4×4 k-mesh moved r²SCAN's formation energies of seven defects by up to 0.03 eV (about 1%) in a stack on Si that is 12 Å wide, and a Si vacancy's by 0.18 eV (about 5%) in one of 11 Å. The search for forms had one round unless the method says two, and it can miss a lower one, above all in a glass. After one round, a harder search put some charge over 0.1 eV lower in r²SCAN in 18 of 70 random defects, by 0.55 eV on average (19% of those formation energies) and up to 1.3. After two, a third round did so in 8 of 50 others, by 0.47 eV on average (23% of those formation energies) and up to 1.0. A state with fewer than two unpaired electrons had our DFT code's light search for lower electronic states, and its standard one lowered none of 180 such states. In 139 defects, VASP's r²SCAN levels on the same structures differed by 0.02 eV on average (0.8% of the first layer's HSE06 gap). In 73 cases drawn at random, a wider search from another seed found a passivated form over 0.1 eV lower in r²SCAN for 21, by up to 3.44 eV (74% of its binding energy). In 69 cases, VASP's r²SCAN binding energy on the same structures differed by 0.03 eV on average (0.5%).", "notes": ["In HSE06's charge +3 the passivant has left the vacancy's neighbours, and bonds only to O55. That charge's energies and levels are those of the open vacancy with the passivant beside it.", "In HSE06's charge +2 the passivant has left the vacancy's neighbours, and bonds only to O55. That charge's energies and levels are those of the open vacancy with the passivant beside it.", "The lone interstitial: In HSE06's charge +2 it brings the new bonds La6–O176, La19–O168, La20–O73, La31–O89, La31–H196, La34–O62 and O158–H196. In HSE06's charge +1 it brings the new bonds La3–O62, La3–O134, La6–O176, La19–O168, La23–O178, La28–O41, La33–O170, La34–O62 and O41–H196. In HSE06's charge −1 it brings the new bonds La3–H196, La17–O89, La24–H196, La31–H196 and La34–H196. ", "Bare: In HSE06 the search found a lower electronic state for charge −2, whose energy is given without a relaxation of its own.", "Bare: No vacancy was annealed. An ionic glass can close up around an ionised one, so charge +2 may reach lower forms, which would raise its levels. In two bulk cells of amorphous IGZO, anneals gained 0.5 to 0.9 eV, though much of that may have been the glass's own ageing.", "Bare: A level within about 1 eV of an edge of amorphous La₂O₃ may be that of a carrier which the glass traps by itself, beside the defect.", "Bare: HSE06's charge −2 has opposed spins, and is a broken-symmetry state.", "With the passivant: In r²SCAN the search found a lower electronic state for charge −1, whose energy is given without a relaxation of its own.", "With the passivant: In HSE06 these atoms have left their sites in the clean stack, by up to 2.6 Å: in charge −1, H196. The energies and levels of such a charge include that rearrangement.", "With the passivant: A level within about 1 eV of an edge of amorphous La₂O₃ may be that of a carrier which the glass traps by itself, beside the defect.", "With the passivant: In charge +3 it lies 6.3 Å into the amorphous La₂O₃ from interface 2, amorphous La₂O₃ over amorphous SiO₂.", "With the passivant: In charge +2 it lies 6.2 Å into the amorphous La₂O₃ from interface 2, amorphous La₂O₃ over amorphous SiO₂."], "conventions": "Edges, levels and orbitals count from each functional's own valence edge of amorphous La₂O₃, where that layer comes nearest to the bare defect, though a lone interstitial inside that layer counts from the edge at its own place. A built-in field makes that edge vary with depth, which moves any energy that changes the charge. A binding energy is what it takes to remove the passivant, and a reaction energy is negative where passivation gives energy off. An energy at an edge or at mid-gap has the Fermi level there in amorphous La₂O₃, and each defect in its lowest held charge. Atoms keep their numbers in the clean stack, added ones follow those, and z runs across the layers. Each near atom is at its periodic image nearest the defect, so a bond may cross the cell's edge. An IAO charge is an atom's charge in our DFT code's intrinsic atomic orbitals.", "band_edges_eV": {"HSE06": {"amorphous La₂O₃": {"valence": 0.0, "conduction": 4.72}, "amorphous SiO₂": {"valence": -2.09, "conduction": 5.38}}, "HISS": {"amorphous La₂O₃": {"valence": 0.0, "conduction": 5.35}, "amorphous SiO₂": {"valence": -2.37, "conduction": 6.17}}, "TASK": {"amorphous La₂O₃": {"valence": 0.0, "conduction": 4.85}, "amorphous SiO₂": {"valence": -2.15, "conduction": 6.34}}, "r²SCAN": {"amorphous La₂O₃": {"valence": 0.0, "conduction": 3.73}, "amorphous SiO₂": {"valence": -1.88, "conduction": 4.48}}}, "binding_energy_eV": {"against a free H atom": {"with both in charge +2": {"HSE06": 2.41, "HISS": 2.51, "r²SCAN": 2.43}, "with both in charge +1": {"HSE06": 3.37, "HISS": 3.43, "r²SCAN": 3.44}, "with both in charge 0": {"HSE06": 3.16, "HISS": 3.22, "r²SCAN": 3.32}, "with both in charge −1": {"HSE06": 3.29, "HISS": 3.37}, "at the valence edge": {"HSE06": 5.66, "HISS": 6.23, "r²SCAN": 4.97}, "at mid-gap": {"HSE06": 3.3, "HISS": 3.55, "r²SCAN": 3.1}, "at the conduction edge": {"HSE06": 3.22, "HISS": 3.25, "r²SCAN": 3.54}}, "against interstitial H, as found at one place 5.5 Å into the amorphous La₂O₃": {"at the conduction edge, where HSE06 gives that the charge −1": {"HSE06": -0.5, "r²SCAN": -0.08}}}, "reaction_energy_at_mid-gap_eV": {"exchanging atoms with H₂ molecules": {"HSE06": -1.03, "HISS": -1.29, "r²SCAN": -0.77}}, "effect on the gap of amorphous La₂O₃": {"bare, it has a deep level in the gap; with the passivant, it has a deep level in the gap, but in charge +3 the passivant has left the vacancy": ["HSE06", "HISS", "TASK", "r²SCAN"]}, "lowest_held_charges_as_the_Fermi_level_rises_through_that_gap": {"bare": {"HSE06": ["+2", "+1", "0", "−1", "−2"], "HISS": ["+2", "+1", "0", "−1", "−2"], "TASK": ["+2", "+1", "0", "−1", "−2"], "r²SCAN": ["+2", "+1", "0"]}, "passivated": {"HSE06": ["+3", "+1", "0", "−1"], "HISS": ["+3", "+1", "0", "−1"], "TASK": ["+3", "+1", "0", "−1"], "r²SCAN": ["+3", "+1", "0", "−1"]}}, "charge_transition_levels_eV": {"bare": {"+2/+1": {"HSE06": 3.05, "HISS": 3.52, "TASK": 2.74, "r²SCAN": 2.31}, "+1/0": {"HSE06": 3.8, "HISS": 4.31, "TASK": 3.69, "r²SCAN": 3.11}, "0/−1": {"HSE06": 4.32, "HISS": 4.86, "TASK": 3.92}, "−1/−2": {"HSE06": 4.66, "HISS": 5.24, "TASK": 4.31}}, "passivated": {"+3/+2, which are never the lowest together in HSE06": {"HSE06": 3.24, "HISS": 3.72, "TASK": 2.97, "r²SCAN": 2.54}, "+3/+1": {"HSE06": 2.67, "HISS": 3.16, "TASK": 1.93, "r²SCAN": 1.92}, "+2/+1, which are never the lowest together in HSE06": {"HSE06": 2.09, "HISS": 2.59, "TASK": 0.9, "r²SCAN": 1.31}, "+1/0": {"HSE06": 4.01, "HISS": 4.52, "TASK": 3.7, "r²SCAN": 3.23}, "0/−1": {"HSE06": 4.2, "HISS": 4.71, "TASK": 4.17, "r²SCAN": 3.51}}}, "agreement_of_the_functionals": {"spread_of_the_binding_energy_at_mid-gap": "0.45 eV, or 14% of HSE06's binding energy", "all_give_the_reaction_with_the_elements_one_sign": true}, "bare_at_mid-gap_in_HSE06": [{"charge": "+2", "net_spin_moment_mu_B": 0, "atoms": [{"atom": "La15", "bonds_angstrom": {"O167": 2.296, "O140": 2.35, "O84": 2.357, "O63": 2.499, "O187": 2.534, "O172": 3.098}, "iao_charge": 1.32, "iao_charge_in_the_clean_stack": 1.22}, {"atom": "La12", "bonds_angstrom": {"O168": 2.244, "O88": 2.297, "O134": 2.329, "O167": 2.47, "O74": 2.544}, "iao_charge": 1.06, "iao_charge_in_the_clean_stack": 1.11}, {"atom": "La24", "bonds_angstrom": {"O48": 2.285, "O131": 2.323, "O142": 2.35, "O45": 2.498, "O181": 2.727, "O187": 2.77}, "iao_charge": 1.16, "iao_charge_in_the_clean_stack": 1.19}, {"atom": "La34", "bonds_angstrom": {"O89": 2.203, "O190": 2.337, "O126": 2.484, "O64": 2.588, "O45": 2.595, "O63": 2.688}, "iao_charge": 1.16, "iao_charge_in_the_clean_stack": 1.2}, {"atom": "La8", "bonds_angstrom": {"O132": 2.292, "O66": 2.349, "O153": 2.354, "O178": 2.571, "O81": 2.622, "O56": 2.699}, "iao_charge": 1.1, "iao_charge_in_the_clean_stack": 1.1}, {"atom": "O168", "bonds_angstrom": {"La12": 2.244, "La3": 2.566, "La19": 2.578, "La11": 2.859}, "bond_angles_degrees": [87.6, 88.8, 108.6, 111.4, 117.9, 132.1], "iao_charge": -0.75, "iao_charge_in_the_clean_stack": -0.77}, {"atom": "La10", "bonds_angstrom": {"O87": 2.277, "O56": 2.326, "O86": 2.343, "O75": 2.407, "O178": 2.592, "O81": 2.893}, "iao_charge": 1.08, "iao_charge_in_the_clean_stack": 1.1}, {"atom": "O195", "bonds_angstrom": {"La3": 2.327, "La16": 2.331, "La22": 2.373}, "bond_angles_degrees": [101.5, 106.8, 151.5], "iao_charge": -0.71, "iao_charge_in_the_clean_stack": -0.72}], "distances_across_the_defect_angstrom": {"La15–La12": 4.44, "La24–La34": 4.57, "La15–La24": 4.7, "La15–La34": 4.79, "La12–La34": 5.56, "La12–La24": 5.64}, "new_bonds_angstrom": {"La8–O81": 2.62, "La15–O172": 3.1, "La19–O168": 2.58}, "broken_bonds_angstrom": {"La8–O168": 3.6, "La10–O195": 3.45, "La19–O177": 3.19, "La33–O58": 3.33}, "largest_move_of_a_host_atom_angstrom": {"within 5 Å": 0.58, "beyond": 0.51}, "localised_orbitals": [{"eV": 3.94, "spin": "both", "filling": 0.0, "share_on_the_near_atoms": 0.85, "largest_shares": {"La24": 0.12, "La12": 0.12, "O167": 0.08, "La15": 0.08}}], "included_correction_for_periodic_images_eV": 0.25}], "passivated_in_HSE06": [{"charge": "+3", "net_spin_moment_mu_B": 0, "atoms": [{"atom": "H196", "bonds_angstrom": {"O55": 0.971, "La28": 2.556}, "bond_angles_degrees": [92.6], "iao_charge": 0.35}, {"atom": "La6", "bonds_angstrom": {"O76": 2.349, "O188": 2.376, "O53": 2.418, "O154": 2.449, "O39": 2.522, "O176": 2.78, "O138": 3.112}, "iao_charge": 1.26, "iao_charge_in_the_clean_stack": 1.23}, {"atom": "O137", "bonds_angstrom": {"La29": 2.357, "La16": 2.372, "La22": 2.512}, "bond_angles_degrees": [91.4, 96.4, 149.8], "iao_charge": -0.76, "iao_charge_in_the_clean_stack": -0.79}, {"atom": "La8", "bonds_angstrom": {"O132": 2.289, "O153": 2.341, "O66": 2.381, "O178": 2.643, "O81": 2.71, "O56": 2.724, "O195": 2.95}, "iao_charge": 1.12, "iao_charge_in_the_clean_stack": 1.1}, {"atom": "O168", "bonds_angstrom": {"La12": 2.243, "La3": 2.56, "La19": 2.569, "La11": 2.852}, "bond_angles_degrees": [87.8, 88.3, 109.0, 110.3, 119.6, 132.0], "iao_charge": -0.75, "iao_charge_in_the_clean_stack": -0.77}, {"atom": "La19", "bonds_angstrom": {"O184": 2.369, "O153": 2.391, "O48": 2.456, "O74": 2.474, "O168": 2.569, "O131": 2.696}, "iao_charge": 1.2, "iao_charge_in_the_clean_stack": 1.16}, {"atom": "O177", "bonds_angstrom": {"La7": 2.193, "La28": 2.338, "La4": 2.433}, "bond_angles_degrees": [91.0, 116.9, 135.0], "iao_charge": -0.68, "iao_charge_in_the_clean_stack": -0.7}, {"atom": "La33", "bonds_angstrom": {"O73": 2.293, "O75": 2.365, "O128": 2.394, "O193": 2.425, "O81": 2.619, "O41": 2.835}, "iao_charge": 1.12, "iao_charge_in_the_clean_stack": 1.1}], "new_bonds_angstrom": {"La6–O176": 2.78, "La8–O81": 2.71, "La15–O172": 3.09, "La19–O168": 2.57, "La28–H196": 2.56, "La32–O86": 3.14, "O55–H196": 0.97}, "broken_bonds_angstrom": {"La6–O137": 3.36, "La8–O168": 3.55, "La19–O177": 3.24, "La33–O58": 3.27}, "largest_move_of_a_host_atom_angstrom": {"within 5 Å": 0.58, "beyond": 0.59}, "localised_orbitals": [{"eV": 3.88, "spin": "both", "filling": 0.0, "share_on_the_near_atoms": 0.31, "largest_shares": {"La24": 0.12, "La12": 0.12, "O167": 0.09, "La15": 0.07}}], "included_correction_for_periodic_images_eV": -0.03, "near_atoms_angstrom": {"O167": [-2.52, 0.86, 1.12], "O63": [1.13, 0.85, 2.57], "La12": [-2.35, 1.2, -1.32], "La15": [-1.21, 0.01, 2.82], "La34": [2.83, 1.07, 0.54], "O89": [2.47, 1.04, -1.65], "La24": [0.95, -3.08, 0.09], "O187": [-0.68, -2.38, 2.19], "O45": [2.84, -1.55, 0.67], "O168": [-0.83, 2.4, -2.45], "O134": [-2.41, -0.83, -2.58], "La3": [0.98, 0.86, -3.4], "O131": [-0.4, -3.57, -1.77], "O190": [2.45, 3.37, 0.53], "O74": [-2.55, 3.54, -0.35], "O84": [-3.2, -1.22, 3.13], "La28": [-2.62, -3.19, -2.28], "H196": [-1.44, -1.84, -4.1], "La19": [-0.72, 4.77, -1.47], "O177": [-2.87, -4.18, -0.18], "La7": [-3.35, -3.46, 1.84], "O48": [0.82, -5.35, 0.23], "O178": [2.77, 1.98, -4.37], "O55": [-1.47, -2.58, -4.73], "O195": [0.14, 1.27, -5.53], "O153": [1.24, 4.97, -2.82], "La11": [-2.95, 3.28, -4.15], "La8": [1.14, 3.98, -4.94], "La16": [0.04, -0.94, -6.39], "O184": [-2.61, 5.36, -2.77], "O132": [-1.11, 4.04, -5.32], "La4": [-4.34, 5.11, -1.11], "O66": [0.59, -4.79, -5.6], "La22": [-1.24, 2.4, -7.12], "O137": [-1.75, -0.01, -7.65], "O73": [-4.96, 3.98, -4.78], "O56": [0.97, 3.2, -7.54], "O76": [0.77, -2.55, -7.9], "O81": [3.45, 4.62, -6.22], "O41": [-4.44, -4.43, -5.9], "La29": [-4.04, 0.47, -7.88], "O128": [-2.79, 4.42, -7.45], "O39": [-2.46, -3.71, -8.19], "La33": [-5.13, 4.08, -7.07], "O75": [5.07, 2.04, -7.96], "La6": [-0.8, -2.52, -9.66], "O53": [0.61, -0.61, -10.1], "O176": [-0.2, -5.23, -9.5], "O188": [1.23, -3.3, -10.62], "O193": [-5.24, -5.3, -8.87], "O154": [-2.13, -3.92, -11.16], "O138": [-2.28, -1.59, -12.23]}}, {"charge": "+2", "net_spin_moment_mu_B": 1, "atoms": [{"atom": "H196", "bonds_angstrom": {"O55": 0.974, "La28": 2.543}, "bond_angles_degrees": [96.3], "iao_charge": 0.34}, {"atom": "La6", "bonds_angstrom": {"O76": 2.332, "O188": 2.387, "O53": 2.424, "O154": 2.455, "O39": 2.498, "O176": 2.815}, "iao_charge": 1.25, "iao_charge_in_the_clean_stack": 1.23}, {"atom": "O137", "bonds_angstrom": {"La29": 2.358, "La16": 2.387, "La22": 2.528}, "bond_angles_degrees": [91.0, 95.9, 150.4], "iao_charge": -0.77, "iao_charge_in_the_clean_stack": -0.79}, {"atom": "La8", "bonds_angstrom": {"O132": 2.277, "O153": 2.326, "O66": 2.379, "O178": 2.608, "O56": 2.754, "O81": 2.869, "O195": 2.898}, "iao_charge": 1.12, "iao_charge_in_the_clean_stack": 1.1}, {"atom": "O168", "bonds_angstrom": {"La12": 2.26, "La3": 2.57, "La19": 2.625, "La11": 2.73}, "bond_angles_degrees": [89.3, 90.2, 105.2, 108.6, 123.8, 132.0], "iao_charge": -0.75, "iao_charge_in_the_clean_stack": -0.77}, {"atom": "La19", "bonds_angstrom": {"O184": 2.396, "O153": 2.403, "O74": 2.44, "O48": 2.441, "O131": 2.575, "O168": 2.625}, "iao_charge": 1.19, "iao_charge_in_the_clean_stack": 1.16}, {"atom": "O177", "bonds_angstrom": {"La7": 2.195, "La28": 2.347, "La4": 2.415}, "bond_angles_degrees": [91.7, 117.8, 134.2], "iao_charge": -0.67, "iao_charge_in_the_clean_stack": -0.7}], "new_bonds_angstrom": {"La6–O176": 2.81, "La8–O81": 2.87, "La19–O168": 2.62, "La28–H196": 2.54, "O55–H196": 0.97}, "broken_bonds_angstrom": {"La6–O137": 3.3, "La8–O168": 3.39, "La19–O177": 3.2}, "largest_move_of_a_host_atom_angstrom": {"within 5 Å": 0.55, "beyond": 0.43}, "hirshfeld_spins": {"La15": 0.21, "La12": 0.2, "La24": 0.18, "La34": 0.12}, "hyperfine_couplings_MHz": [{"atom": "La15", "isotope": "La-139", "isotropic": 230.0, "principal_values": [218.1, 220.2, 251.8]}, {"atom": "La12", "isotope": "La-139", "isotropic": 200.2, "principal_values": [182.1, 184.8, 233.8]}, {"atom": "La24", "isotope": "La-139", "isotropic": 145.8, "principal_values": [130.1, 130.4, 176.9]}, {"atom": "La34", "isotope": "La-139", "isotropic": 60.2, "principal_values": [53.3, 54.3, 73.0]}], "localised_orbitals": [{"eV": 2.53, "spin": "up", "filling": 1.0, "share_on_the_near_atoms": 0.86, "largest_shares": {"La12": 0.17, "La15": 0.16, "La24": 0.15, "La34": 0.07}}, {"eV": 3.91, "spin": "down", "filling": 0.0, "share_on_the_near_atoms": 0.77, "largest_shares": {"La12": 0.13, "La15": 0.13, "La24": 0.12, "O167": 0.06}}, {"eV": 4.43, "spin": "up", "filling": 0.0, "share_on_the_near_atoms": 0.61, "largest_shares": {"O167": 0.08, "La28": 0.08, "La15": 0.07, "La7": 0.07}}, {"eV": 4.65, "spin": "down", "filling": 0.0, "share_on_the_near_atoms": 0.56, "largest_shares": {"La28": 0.07, "La15": 0.07, "O167": 0.07, "La12": 0.07}}], "included_correction_for_periodic_images_eV": 0.04}, {"charge": "+1", "net_spin_moment_mu_B": 0, "atoms": [{"atom": "H196", "bonds_angstrom": {"La15": 2.576}, "iao_charge": -0.39}, {"atom": "La8", "bonds_angstrom": {"O132": 2.282, "O153": 2.337, "O66": 2.344, "O178": 2.545, "O56": 2.739, "O81": 2.76}, "iao_charge": 1.1, "iao_charge_in_the_clean_stack": 1.1}, {"atom": "O168", "bonds_angstrom": {"La12": 2.27, "La3": 2.562, "La19": 2.651, "La11": 2.715}, "bond_angles_degrees": [89.9, 90.6, 105.3, 107.8, 122.1, 133.1], "iao_charge": -0.76, "iao_charge_in_the_clean_stack": -0.77}], "new_bonds_angstrom": {"La8–O81": 2.76, "La15–H196": 2.58, "La19–O168": 2.65}, "broken_bonds_angstrom": {"La8–O168": 3.42}, "largest_move_of_a_host_atom_angstrom": {"within 5 Å": 0.34, "beyond": 0.42}, "included_correction_for_periodic_images_eV": 0.06}, {"charge": "0", "net_spin_moment_mu_B": 1, "atoms": [{"atom": "H196", "bonds_angstrom": {"La15": 2.587}, "iao_charge": -0.37}], "new_bonds_angstrom": {"La15–H196": 2.59, "La19–O168": 2.91}, "largest_move_of_a_host_atom_angstrom": {"within 5 Å": 0.32, "beyond": 0.24}, "hirshfeld_spins": {"La7": 0.19, "La15": 0.16, "La12": 0.14, "La1": 0.12}, "hyperfine_couplings_MHz": [{"atom": "La7", "isotope": "La-139", "isotropic": 136.5, "principal_values": [121.1, 121.8, 166.7]}, {"atom": "La1", "isotope": "La-139", "isotropic": 78.6, "principal_values": [70.2, 72.5, 93.2]}, {"atom": "La12", "isotope": "La-139", "isotropic": 46.4, "principal_values": [34.8, 37.1, 67.2]}, {"atom": "La28", "isotope": "La-139", "isotropic": 44.3, "principal_values": [38.5, 40.9, 53.6]}], "localised_orbitals": [{"eV": 3.4, "spin": "up", "filling": 1.0, "share_on_the_near_atoms": 0.56, "largest_shares": {"La7": 0.14, "H196": 0.1, "La15": 0.09, "O167": 0.08}}], "included_correction_for_periodic_images_eV": 0.0}, {"charge": "−1", "net_spin_moment_mu_B": 0, "atoms": [{"atom": "H196", "bonds_angstrom": {"La7": 2.518, "La15": 2.629, "La1": 2.769}, "bond_angles_degrees": [89.5, 89.7, 99.6], "iao_charge": -0.31}], "new_bonds_angstrom": {"La1–H196": 2.77, "La7–H196": 2.52, "La15–H196": 2.63, "La19–O168": 2.9}, "largest_move_of_a_host_atom_angstrom": {"within 5 Å": 0.32, "beyond": 0.47}, "localised_orbitals": [{"eV": 0.26, "spin": "both", "filling": 1.0, "share_on_the_near_atoms": 0.88, "largest_shares": {"H196": 0.56, "O167": 0.09}}, {"eV": 3.84, "spin": "both", "filling": 1.0, "share_on_the_near_atoms": 0.55, "largest_shares": {"La12": 0.14, "La15": 0.14, "La24": 0.13, "La34": 0.12}}], "included_correction_for_periodic_images_eV": 0.03}], "hydrogen's_vibrations_in_r²SCAN": {"charge": "+3", "harmonic_modes_of_its_H_with_all_other_atoms_held_per_cm": [660, 979, 3380], "their_zero_point_energy_eV": {"H": 0.311, "D": 0.22}}, "higher_forms_with_the_passivant": {"charge +3": {"r²SCAN": [{"eV_higher": 0.34, "net_spin_moment_mu_B": 0, "new_bonds_angstrom": {"La2–O160": 2.89, "La7–O166": 2.94, "La8–O81": 2.41, "La14–O176": 3.07, "La18–O55": 2.75, "La31–O79": 2.61, "O45–H196": 0.98}, "broken_bonds_angstrom": {"La8–O168": 3.46, "La8–O195": 3.28, "La10–O81": 3.42, "La14–O79": 4.16, "La27–O55": 3.75, "La31–O45": 3.78, "La33–O81": 3.3}}, {"eV_higher": 0.55, "net_spin_moment_mu_B": 0, "new_bonds_angstrom": {"La2–O160": 3.07, "La8–O81": 2.68, "La15–O172": 3.02, "La18–O55": 2.75, "La28–H196": 2.57, "O134–H196": 0.98}, "broken_bonds_angstrom": {"La8–O168": 3.37, "La27–O55": 3.48, "La33–O58": 3.31}}, {"eV_higher": 0.61, "net_spin_moment_mu_B": 0, "new_bonds_angstrom": {"La8–O81": 2.63, "La15–O172": 3.02, "O89–H196": 0.97}, "broken_bonds_angstrom": {"La8–O168": 3.47, "La8–O195": 3.27}}, {"eV_higher": 1.8, "net_spin_moment_mu_B": 0, "new_bonds_angstrom": {"La7–O166": 2.88, "La8–O81": 2.7, "La15–O172": 2.69, "La25–O64": 2.89, "La25–H196": 2.79, "La34–O38": 3.14, "O167–H196": 0.97}, "broken_bonds_angstrom": {"La8–O168": 3.53}}, {"eV_higher": 1.92, "net_spin_moment_mu_B": 0, "new_bonds_angstrom": {"La7–O166": 3.02, "La8–O81": 2.73, "La15–O172": 2.74, "O167–H196": 0.97}, "broken_bonds_angstrom": {"La8–O168": 3.44, "La25–O167": 3.86}}, {"eV_higher": 3.35, "net_spin_moment_mu_B": 0, "new_bonds_angstrom": {"La8–O81": 2.7, "La12–H196": 2.78, "La15–H196": 2.73, "La31–O89": 2.78, "La34–H196": 2.75, "O89–O126": 1.49}, "broken_bonds_angstrom": {"La8–O168": 3.35, "La19–O177": 3.17}}]}, "charge +2": {"HSE06": [{"eV_higher": 0.1, "net_spin_moment_mu_B": 1, "new_bonds_angstrom": {"La2–O160": 2.96, "La8–O81": 2.44, "La17–O89": 2.57, "La18–O55": 2.64, "La19–O168": 2.61, "La20–O73": 2.64, "La31–O79": 2.63, "La35–O178": 2.77, "O45–H196": 0.98}, "broken_bonds_angstrom": {"La8–O178": 3.53, "La10–O81": 3.29, "La14–O79": 4.03, "La17–O142": 3.45, "La27–O55": 3.83, "La31–O45": 3.87, "La33–O58": 3.32, "La33–O81": 3.18}}], "r²SCAN": [{"eV_higher": 0.09, "net_spin_moment_mu_B": 1, "new_bonds_angstrom": {"La2–O160": 2.9, "La8–O81": 2.46, "La10–O195": 2.86, "La14–O56": 2.93, "La14–O176": 3.14, "La17–O89": 2.82, "La18–O55": 2.68, "La31–O79": 2.6, "La35–O178": 2.75, "O45–H196": 0.98}, "broken_bonds_angstrom": {"La8–O178": 3.5, "La10–O81": 3.24, "La14–O79": 4.11, "La27–O55": 3.81, "La31–O45": 3.8, "La33–O81": 3.27}}, {"eV_higher": 0.26, "net_spin_moment_mu_B": 1, "new_bonds_angstrom": {"La8–O81": 2.86, "O89–H196": 0.97}, "broken_bonds_angstrom": {"La8–O168": 3.22}}, {"eV_higher": 0.31, "net_spin_moment_mu_B": 1, "new_bonds_angstrom": {"La8–O81": 2.96, "La28–H196": 2.53, "O134–H196": 0.98}, "broken_bonds_angstrom": {"La8–O168": 3.21}}, {"eV_higher": 1.26, "net_spin_moment_mu_B": 1, "new_bonds_angstrom": {"La8–O81": 2.67, "La17–O89": 2.66, "O63–H196": 1.0}, "broken_bonds_angstrom": {"La8–O168": 3.44}}, {"eV_higher": 1.54, "net_spin_moment_mu_B": 1, "new_bonds_angstrom": {"La8–O81": 2.83, "La12–H196": 2.39, "La13–O76": 2.94, "La13–O176": 3.09, "La15–O172": 3.06, "La25–H196": 2.33, "O167–H196": 1.04}, "broken_bonds_angstrom": {"La8–O168": 3.28, "La13–O41": 3.43, "La19–O177": 3.16}}, {"eV_higher": 1.63, "net_spin_moment_mu_B": 1, "new_bonds_angstrom": {"La8–O81": 2.86, "La12–H196": 2.46, "La15–O172": 2.8, "La15–H196": 2.47, "O167–H196": 1.0}, "broken_bonds_angstrom": {"La8–O168": 3.27}}, {"eV_higher": 1.68, "net_spin_moment_mu_B": 1, "new_bonds_angstrom": {"La7–O166": 2.86, "La8–O81": 2.94, "La12–H196": 2.47, "La15–O172": 2.75, "La15–H196": 2.5, "La25–O64": 2.71, "O167–H196": 1.0}, "broken_bonds_angstrom": {"La8–O168": 3.25, "La34–O64": 3.6}}]}, "charge +1": {"HSE06": [{"eV_higher": 1.66, "net_spin_moment_mu_B": 0, "new_bonds_angstrom": {"La6–O176": 2.9, "La8–O81": 3.05, "La19–O168": 2.69, "La28–H196": 2.55, "O55–H196": 0.98}, "broken_bonds_angstrom": {"La6–O137": 3.19}}], "r²SCAN": [{"eV_higher": 0.53, "net_spin_moment_mu_B": 0, "new_bonds_angstrom": {"La7–O166": 2.88, "La8–O81": 2.54, "La12–H196": 2.79, "La13–O184": 3.13, "La15–H196": 2.49, "La18–O55": 2.96, "La18–O195": 2.9, "La24–H196": 2.67, "La25–O64": 2.57, "La31–O89": 2.6, "La32–O86": 3.06, "La34–O168": 2.4, "La34–H196": 2.63}, "broken_bonds_angstrom": {"La8–O168": 4.33, "La8–O195": 4.15, "La11–O168": 4.37, "La16–O87": 3.67, "La19–O168": 3.58, "La27–O55": 3.47, "La34–O64": 4.72, "La34–O126": 3.62}}, {"eV_higher": 1.77, "net_spin_moment_mu_B": 0, "new_bonds_angstrom": {"La28–H196": 2.53, "O55–H196": 0.98}, "broken_bonds_angstrom": {"La8–O168": 3.17}}, {"eV_higher": 1.82, "net_spin_moment_mu_B": 0, "new_bonds_angstrom": {"La8–O81": 2.64, "La17–O89": 2.68, "La18–O55": 2.64, "La35–O178": 2.69, "O134–H196": 0.99}, "broken_bonds_angstrom": {"La8–O178": 3.61, "La27–O55": 3.73, "La33–O58": 3.36}}, {"eV_higher": 3.11, "net_spin_moment_mu_B": 0, "new_bonds_angstrom": {"La8–O81": 2.69, "La15–O172": 3.01, "La15–H196": 2.45, "La17–O89": 2.76, "La25–H196": 2.5, "O167–H196": 0.98}, "broken_bonds_angstrom": {"La8–O168": 3.44}}]}, "charge 0": {"r²SCAN": [{"eV_higher": 0.04, "net_spin_moment_mu_B": 1, "new_bonds_angstrom": {"La7–H196": 2.59, "La15–H196": 2.72}}, {"eV_higher": 0.88, "net_spin_moment_mu_B": 1, "new_bonds_angstrom": {"La7–O167": 2.79, "La12–H196": 2.78}, "broken_bonds_angstrom": {"La25–O167": 4.53}}]}, "charge −1": {"HSE06": [{"eV_higher": 0.22, "net_spin_moment_mu_B": 0, "new_bonds_angstrom": {"La12–H196": 2.76, "La15–H196": 2.57, "La19–O168": 3.0, "La34–H196": 2.76}, "broken_bonds_angstrom": {"La16–O87": 3.18}}], "r²SCAN": [{"eV_higher": 0.18, "net_spin_moment_mu_B": 0, "new_bonds_angstrom": {"La3–O134": 3.11, "La12–H196": 2.75, "La15–H196": 2.63}}, {"eV_higher": 0.36, "net_spin_moment_mu_B": 0, "new_bonds_angstrom": {"La3–H196": 2.75, "La12–H196": 2.73, "La34–H196": 2.7}, "broken_bonds_angstrom": {"Si106–O187": 3.54}}]}}, "charges_tried_and_not_held_with_the_passivant": {"r²SCAN": {"−2": "an electron lay in the stack's own empty states, wholly or in part", "−3": "an electron lay in the stack's own empty states, wholly or in part"}}, "run_times": ["r²SCAN relaxation in our DFT code, 48 runs (194 to 196 atoms): 94 to 3,361 s each on 16 vCPUs (AMD EPYC, AMD EPYC 9755, Intel Xeon, Intel Xeon 6975P-C, Intel Xeon Platinum 8488C).", "search of the defect's forms with the learned potential PET-MAD, 6 runs (194 to 196 atoms): 101 to 314 s each on 16 vCPUs (AMD EPYC, Intel Xeon).", "r²SCAN single point with a search for lower states in our DFT code, 10 runs (194 to 196 atoms): 114 to 731 s each on 16 vCPUs (AMD EPYC, Intel Xeon).", "r²SCAN rough single points on the proposed forms in our DFT code, 14 runs (194 to 196 atoms): 36 to 633 s each on 16 vCPUs (AMD EPYC, AMD EPYC 9755, Intel Xeon).", "relaxations with a learned potential, and not DFT, 25 runs (194 to 196 atoms): 7 to 31 s each on one shared H100.", "HSE06 relaxation in our DFT code, 14 runs (194 to 196 atoms): 160 to 4,244 s each on 16 vCPUs (AMD EPYC, Intel Xeon).", "HSE06 single point with a search for lower states in our DFT code (195 atoms): 28 s on one H200.", "HSE06 single point with a search for lower states in our DFT code, 5 runs (194 atoms): 435 to 3,412 s each on 32 vCPUs (AMD EPYC).", "r²SCAN relaxation in our DFT code, 53 runs (195 atoms): 9 to 29 s each on one H100.", "r²SCAN single point with a search for lower states in our DFT code, 10 runs (195 atoms): 11 to 30 s each on one H100.", "HSE06 relaxation in our DFT code, 12 runs (195 to 196 atoms): 18 to 53 s each on one H100.", "HSE06 single point with a search for lower states in our DFT code, 9 runs (195 to 196 atoms): 30 to 41 s each on one H100.", "HISS single point with a search for lower states in our DFT code, 5 runs (194 atoms): 460 to 2,822 s each on 32 vCPUs (AMD EPYC).", "HISS single point with a search for lower states in our DFT code (195 atoms): 43 s on one H200.", "TASK single point with a search for lower states in our DFT code, 6 runs (194 to 195 atoms): 116 to 1,389 s each on 16 vCPUs (AMD EPYC, Intel Xeon, Intel Xeon 6975P-C).", "HISS single point with a search for lower states in our DFT code, 5 runs (195 atoms): 44 to 68 s each on one H100.", "TASK single point with a search for lower states in our DFT code, 5 runs (195 atoms): 12 to 36 s each on one H100.", "r²SCAN displacements of hydrogen in our DFT code (195 atoms): 294 s on 16 vCPUs (AMD EPYC 9755)."]}